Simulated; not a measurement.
{"formula": "AgInTeS", "space_group": "I2_12_12_1", "property": "band gap", "method": {"name": "HSE06, without phonons or spin–orbit coupling, but for the values that name the coupling", "program": "dft", "known_error": "In our tests on 80 compounds of Cu or Ag, HSE06 missed the measured gap by 0.35 eV on average, and was usually too narrow."}, "notes": ["The change that spin–orbit coupling makes to the gap is from HSE06 made self-consistent with it."], "values": {"band_gap_eV": 1.2, "gap_type": "direct", "valence_top_at": "Γ", "conduction_bottom_at": "Γ", "least_direct_gap_eV": 1.2, "band_gap_with_spin_orbit_eV": 1.06, "least_direct_gap_with_spin_orbit_eV": 1.06}, "structure": {"cell": {"a": 6.017, "b": 6.318, "c": 11.949}, "sites": [["Ag", "4c", 0, 0.25, 0.0927], ["In", "4c", 0, 0.25, 0.6194], ["Te", "4a", 0.7733, 0, 0.25], ["S", "4b", 0.25, 0.975, 0]], "relaxed_in": "r²SCAN+rVV10", "starting_structure": "a calculated one, made by putting other elements into a structure from the Materials Project or the Crystallography Open Database and relaxing it with the learned potential PET-OMat"}, "ground_state": {"method": "r²SCAN+rVV10", "program": "dft", "energy_above_hull_meV_per_atom": 44, "band_gap_eV": 0.72, "band_gap_with_spin_orbit_eV": 0.6, "magnetic_order": "none"}, "run_times": {"this_property": ["HSE06 single point with band energies (8 atoms, 75 k-points, bands at 4 k-points): 29 s on 16 vCPUs (AMD EPYC).", "HSE06 single point (8 atoms, 75 k-points): 45 s on 16 vCPUs (AMD EPYC).", "HSE06 single point (8 atoms, 16 k-points): 8 s on 16 vCPUs (AMD EPYC).", "HSE06+SOC single point (8 atoms, 16 k-points): 37 s on 16 vCPUs (AMD EPYC).", "Together these used 32 vCPU-minutes."]}}